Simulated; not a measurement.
{"material": "amorphous SiO₂/largely crystalline HfO₂ with an oxide layer of 75% V and 25% Zr", "family": "dipole layers between amorphous silica and largely crystalline hafnia", "design": {"dopant": "Zr", "codopant": "V", "share": 75}, "added_cations_1e14_per_cm2": {"V": 5.44, "Zr": 1.81}, "method": "Learned potentials made this structure. NEP89 quenched the two films, and PET-MAD relaxed them, and then, with every mass set to 25 u, melted the middle of the stack at 5000 K, held it at 3200 K for 4.5 ps, cooled it to 1400 K in 9 ps and then to 100 K, and relaxed it. r²SCAN at 500 eV (PAW, Γ point, dipole correction) then relaxed it for up to 12 steps, towards 0.12 eV/Å. Atoms tagged 0 stayed where the potentials put them, and those tagged 2 moved as one body. The undoped stacks' and crystalline oxides' values were calculated beforehand in the DFT code, with the same PAW files. A threshold shift is the vacuum step of a blank, which is the same stack with a layer of HfO₂, less this stack's.", "check_against_measurements": "This method missed its check: for six elements, differences between mean shifts were 0.32 V off, where 0.25 was allowed and predicting no change gives 0.44. That supports a large change's direction, and not its size. The other quantities are unchecked. No measured shift was compared for V. No measured shift was compared for Zr.", "limits": "There is no silicon channel, gate metal or fixed charge, and the layer was put at the interface by hand. The potentials have no explicit long-range electrostatics. PET-MAD's energies favour large dipoles more than r²SCAN's do, so it probably exaggerates differences between layers. The slab's free faces can set its gap. The melt's height is fixed by an assumed volume for each oxide, which the added thickness mostly repeats.", "note": "This is one small glass. Its step scatters from glass to glass by 0.6 to 1.2 V, depending on the layer, so only the mean of many is a prediction. A state's shares are as the DFT code divides it among the atoms, and another division would give other shares.", "zero_of_the_shifts": "The blank only adds HfO₂ to HfO₂, which should shift nothing, yet its vacuum step lies 0.26 ± 0.05 V from that of the stack with no layer, for an unknown cause. So the zero of these shifts is unsure by about that much, and those from the blank were mostly more negative than the measured ones. This layer's mean shift is negative from the blank and positive from the stack with no layer, so the calculation doesn't show which way it moves a threshold.", "threshold_shift_of_all_cells_V": {"mean": -0.141, "standard_error": 0.065, "cells": 125, "mean_from_the_stack_with_no_layer": 0.126}, "r2SCAN": {"vacuum_step_hafnia_less_silica_eV": -0.347, "slab_gap_eV": 1.933, "highest_filled_state_shares": {"O": 0.95, "Si": 0.0, "Hf": 0.05, "Zr": 0.0, "V": 0.01}, "lowest_empty_state_shares": {"O": 0.26, "Si": 0.0, "Hf": 0.01, "Zr": 0.01, "V": 0.71}, "threshold_shift_V": -0.707, "largest_force_left_eV_per_angstrom": 0.109, "dopants": {"V": {"effective_coordination_number": 3.82, "oxygen_bond_angstrom": 1.721, "share_of_its_oxygens_on_Si": 0.08, "share_of_its_oxygens_on_Hf": 0.75}, "Zr": {"effective_coordination_number": 3.79, "oxygen_bond_angstrom": 1.977, "share_of_its_oxygens_on_Si": 0.38, "share_of_its_oxygens_on_Hf": 0.38}}, "Si_O_Si_bridges": 44, "oxygens_on_one_Si": 8, "O_O_bonds": 0}, "structure_from_the_learned_potentials": {"cell_angstrom": [10.5, 10.5, 30.0], "elements": "O Si O O O Si Si Si Si O O Si O O Si O O Si O O O Si O O O O O Si Si Si O O O O O Si O Si O Si O O O Si Si O O O Si Si O O Si O Si O O O O O O Si O O Si O O O O O O Si Hf O O Hf O Hf O Hf O O Hf O Hf O O O O O Hf Hf Hf O O Hf O O O Hf O Hf O Hf O O O O Hf Hf Hf Hf O Hf O O O Hf O O O O O Hf O Hf O O O O Hf O O O O Hf O O O O O Hf O O Zr O O O O O O V O V V V O O O O O O O O V O O O Zr V O", "tags": "000101101000011110101101111000110100010111000001100111101000011001010111222211211122221111112221221122221111221112222112212122111112211121222211111111111111111111111111111", "positions_angstrom": [[9.705, 2.914, 5.366], [5.353, 4.503, 6.777], [2.316, 9.972, 5.891], [5.061, 4.088, 10.646], [0.91, 6.389, 7.707], [9.391, 6.174, 12.064], [6.499, 9.538, 11.143], [0.956, 6.766, 6.108], [1.793, 7.063, 11.894], [6.154, 0.969, 7.973], [7.594, 1.298, 5.804], [10.492, 2.656, 8.517], [0.578, 3.699, 7.421], [7.238, 8.64, 10.025], [4.012, 3.741, 9.453], [1.617, 7.001, 10.266], [1.751, 10.183, 10.498], [9.18, 1.547, 6.143], [5.429, 10.462, 10.316], [6.654, 5.392, 6.398], [1.338, 2.727, 13.7], [1.555, 10.075, 12.11], [1.204, 1.643, 8.894], [10.455, 10.24, 12.466], [7.447, 3.555, 10.85], [2.494, 0.555, 12.951], [9.57, 4.532, 12.083], [7.882, 5.614, 7.403], [3.874, 9.891, 6.428], [2.011, 6.292, 8.892], [0.355, 6.689, 12.51], [6.563, 6.142, 10.23], [5.508, 2.968, 6.26], [2.388, 4.553, 17.315], [10.183, 0.298, 5.793], [0.75, 9.684, 6.356], [4.953, 0.424, 5.725], [7.724, 7.152, 9.706], [9.308, 1.839, 7.741], [2.642, 1.842, 13.945], [9.76, 0.22, 10.02], [4.014, 2.628, 13.587], [0.666, 5.363, 5.284], [6.073, 1.426, 6.407], [3.725, 6.947, 6.59], [9.153, 5.271, 6.559], [5.13, 4.514, 8.398], [2.629, 4.669, 9.299], [9.004, 3.37, 11.124], [10.303, 4.247, 6.1], [4.221, 5.457, 6.132], [9.95, 3.351, 9.838], [0.757, 0.138, 9.311], [7.752, 10.383, 11.802], [6.51, 4.541, 9.904], [3.804, 10.355, 7.992], [9.262, 2.003, 12.026], [2.442, 7.147, 5.654], [4.506, 8.368, 6.353], [0.769, 9.697, 7.99], [0.193, 8.203, 5.891], [5.29, 2.85, 14.574], [6.405, 3.85, 14.016], [7.91, 7.113, 8.054], [4.909, 0.551, 8.942], [2.108, 8.591, 12.448], [7.689, 4.542, 8.624], [4.116, 2.109, 9.212], [3.37, 6.848, 8.186], [7.595, 9.306, 15.525], [9.07, 6.745, 10.553], [9.263, 0.401, 11.563], [0.885, 6.532, 24.277], [0.877, 2.53, 22.709], [0.885, 5.056, 22.893], [4.383, 1.278, 24.289], [0.592, 10.106, 18.959], [0.426, 3.54, 17.679], [2.635, 5.382, 24.709], [2.644, 9.966, 19.205], [10.123, 1.108, 21.069], [7.436, 3.487, 18.86], [6.132, 3.942, 23.183], [6.135, 0.13, 24.716], [0.881, 1.275, 24.289], [7.881, 10.309, 22.895], [6.441, 9.095, 20.908], [2.642, 3.552, 21.109], [10.28, 7.346, 18.697], [3.126, 6.389, 12.452], [6.139, 4.848, 19.414], [4.294, 2.392, 20.666], [7.883, 6.531, 24.28], [4.38, 7.779, 22.702], [0.883, 10.31, 22.888], [7.28, 5.571, 14.527], [2.632, 2.572, 24.664], [7.878, 2.532, 22.704], [9.505, 8.986, 20.951], [1.065, 7.061, 20.629], [6.136, 7.821, 24.657], [7.882, 1.28, 24.288], [4.384, 10.306, 22.9], [2.633, 3.94, 23.188], [4.594, 6.117, 18.72], [4.442, 9.011, 19.323], [2.408, 8.783, 20.922], [5.605, 8.761, 12.212], [6.133, 9.193, 23.185], [9.632, 9.196, 23.174], [6.104, 10.204, 19.114], [3.539, 2.696, 17.415], [9.872, 2.492, 19.0], [4.384, 6.526, 24.284], [2.627, 7.824, 24.654], [9.625, 2.576, 24.665], [7.879, 7.781, 22.694], [0.8, 2.88, 20.551], [9.637, 5.076, 17.422], [9.634, 5.387, 24.707], [4.382, 5.055, 22.894], [8.977, 4.486, 14.797], [9.633, 7.827, 24.644], [4.21, 7.36, 20.558], [4.38, 2.528, 22.704], [2.632, 9.192, 23.18], [8.581, 1.365, 14.972], [4.159, 0.7, 17.853], [9.508, 3.646, 21.158], [3.408, 6.862, 16.332], [7.794, 7.533, 20.606], [9.634, 0.132, 24.705], [6.133, 5.38, 24.708], [6.098, 3.732, 21.079], [0.239, 2.546, 16.055], [8.048, 2.409, 20.324], [2.628, 0.13, 24.708], [7.078, 6.696, 16.318], [7.882, 5.059, 22.892], [0.885, 7.781, 22.691], [6.13, 2.573, 24.658], [9.631, 3.944, 23.188], [9.572, 6.445, 20.909], [6.035, 6.451, 20.826], [4.341, 7.76, 13.372], [6.002, 1.291, 20.274], [5.302, 9.046, 16.815], [8.212, 6.551, 13.072], [6.967, 0.783, 17.237], [2.941, 1.282, 15.536], [2.433, 9.484, 17.01], [9.767, 10.407, 19.977], [3.022, 0.894, 20.474], [7.257, 0.576, 15.628], [9.624, 5.862, 18.934], [3.665, 10.146, 16.199], [3.829, 9.29, 14.749], [8.2, 0.416, 19.45], [2.287, 7.344, 18.782], [0.627, 4.912, 19.545], [5.553, 6.594, 14.162], [7.819, 6.068, 19.123], [4.8, 3.346, 16.026], [1.894, 2.404, 18.633], [6.833, 8.304, 16.77], [5.888, 1.28, 14.778], [4.604, 3.418, 18.909], [2.734, 6.183, 21.096], [9.905, 2.873, 14.349], [3.084, 6.184, 17.731], [7.367, 8.578, 18.41]]}, "structure_after_r2SCAN": {"cell_angstrom": [10.5, 10.5, 30.0], "elements": "O Si O O O Si Si Si Si O O Si O O Si O O Si O O O Si O O O O O Si Si Si O O O O O Si O Si O Si O O O Si Si O O O Si Si O O Si O Si O O O O O O Si O O Si O O O O O O Si Hf O O Hf O Hf O Hf O O Hf O Hf O O O O O Hf Hf Hf O O Hf O O O Hf O Hf O Hf O O O O Hf Hf Hf Hf O Hf O O O Hf O O O O O Hf O Hf O O O O Hf O O O O Hf O O O O O Hf O O Zr O O O O O O V O V V V O O O O O O O O V O O O Zr V O", "tags": "000101101000011110101101111000110100010111000001100111101000011001010111222211211122221111112221221122221111221112222112212122111112211121222211111111111111111111111111111", "positions_angstrom": [[9.705, 2.914, 5.366], [5.353, 4.503, 6.777], [2.316, 9.972, 5.891], [5.062, 4.092, 10.64], [0.91, 6.389, 7.707], [9.4, 6.182, 12.04], [6.509, 9.533, 11.144], [0.956, 6.766, 6.108], [1.802, 7.069, 11.894], [6.154, 0.969, 7.973], [7.594, 1.298, 5.804], [10.492, 2.656, 8.517], [0.578, 3.699, 7.421], [7.259, 8.648, 10.021], [4.012, 3.742, 9.453], [1.628, 7.01, 10.26], [1.759, 10.153, 10.465], [9.18, 1.547, 6.143], [5.443, 10.463, 10.31], [6.654, 5.392, 6.398], [1.394, 2.78, 13.538], [1.576, 10.084, 12.081], [1.204, 1.643, 8.894], [10.481, 10.265, 12.446], [7.447, 3.56, 10.84], [2.542, 0.587, 12.849], [9.573, 4.537, 12.062], [7.882, 5.614, 7.403], [3.874, 9.891, 6.428], [2.011, 6.292, 8.892], [0.363, 6.684, 12.497], [6.562, 6.153, 10.218], [5.508, 2.968, 6.26], [2.426, 4.658, 17.171], [10.183, 0.298, 5.793], [0.75, 9.684, 6.356], [4.953, 0.424, 5.725], [7.732, 7.158, 9.703], [9.308, 1.839, 7.741], [2.7, 1.9, 13.811], [9.759, 0.218, 10.006], [4.086, 2.666, 13.456], [0.666, 5.363, 5.284], [6.073, 1.426, 6.407], [3.725, 6.947, 6.59], [9.153, 5.271, 6.559], [5.13, 4.514, 8.398], [2.63, 4.669, 9.296], [9.003, 3.376, 11.104], [10.303, 4.247, 6.1], [4.221, 5.457, 6.132], [9.952, 3.378, 9.818], [0.754, 0.136, 9.306], [7.765, 10.379, 11.802], [6.51, 4.552, 9.907], [3.804, 10.355, 7.992], [9.269, 2.006, 11.978], [2.442, 7.147, 5.654], [4.506, 8.368, 6.353], [0.769, 9.697, 7.99], [0.193, 8.203, 5.891], [5.347, 2.873, 14.472], [6.508, 3.842, 13.946], [7.91, 7.113, 8.054], [4.909, 0.551, 8.942], [2.091, 8.597, 12.446], [7.689, 4.542, 8.624], [4.118, 2.109, 9.21], [3.37, 6.848, 8.186], [7.732, 9.389, 15.447], [9.088, 6.729, 10.52], [9.272, 0.402, 11.553], [0.906, 6.584, 24.148], [0.897, 2.582, 22.58], [0.905, 5.108, 22.764], [4.404, 1.33, 24.16], [0.63, 10.175, 18.801], [0.449, 3.651, 17.561], [2.655, 5.434, 24.58], [2.676, 9.984, 19.047], [10.18, 1.162, 20.911], [7.452, 3.559, 18.72], [6.153, 3.994, 23.054], [6.155, 0.182, 24.586], [0.902, 1.327, 24.16], [7.901, 10.361, 22.766], [6.462, 9.15, 20.778], [2.664, 3.588, 20.976], [10.27, 7.444, 18.578], [3.135, 6.391, 12.435], [6.148, 4.906, 19.285], [4.321, 2.45, 20.545], [7.904, 6.583, 24.15], [4.4, 7.831, 22.572], [0.904, 10.362, 22.758], [7.336, 5.578, 14.494], [2.652, 2.624, 24.534], [7.899, 2.584, 22.574], [9.538, 9.055, 20.813], [1.085, 7.114, 20.508], [6.156, 7.873, 24.528], [7.903, 1.332, 24.158], [4.404, 10.358, 22.771], [2.654, 3.992, 23.058], [4.608, 6.188, 18.566], [4.481, 9.048, 19.164], [2.427, 8.832, 20.768], [5.625, 8.733, 12.199], [6.153, 9.245, 23.056], [9.653, 9.248, 23.044], [6.145, 10.251, 19.01], [3.554, 2.768, 17.291], [9.9, 2.572, 18.855], [4.404, 6.578, 24.155], [2.647, 7.876, 24.525], [9.646, 2.628, 24.536], [7.899, 7.833, 22.565], [0.814, 2.954, 20.416], [9.641, 5.153, 17.306], [9.655, 5.439, 24.578], [4.403, 5.107, 22.765], [9.066, 4.572, 14.748], [9.654, 7.879, 24.515], [4.238, 7.422, 20.438], [4.4, 2.58, 22.575], [2.652, 9.244, 23.05], [8.63, 1.486, 14.875], [4.208, 0.763, 17.667], [9.521, 3.719, 21.019], [3.459, 6.962, 16.162], [7.809, 7.578, 20.499], [9.655, 0.184, 24.576], [6.154, 5.432, 24.578], [6.124, 3.788, 20.943], [0.36, 2.637, 15.932], [8.07, 2.48, 20.178], [2.649, 0.182, 24.579], [7.138, 6.762, 16.231], [7.903, 5.111, 22.763], [0.906, 7.833, 22.562], [6.15, 2.625, 24.529], [9.652, 3.996, 23.059], [9.591, 6.501, 20.778], [6.051, 6.502, 20.701], [4.361, 7.734, 13.39], [6.038, 1.353, 20.129], [5.392, 9.142, 16.675], [8.214, 6.585, 13.024], [7.048, 0.9, 17.13], [2.958, 1.348, 15.396], [2.491, 9.535, 16.847], [9.811, 10.46, 19.827], [3.108, 0.922, 20.274], [7.331, 0.651, 15.537], [9.63, 5.953, 18.821], [3.724, 10.244, 16.073], [3.934, 9.376, 14.632], [8.234, 0.481, 19.331], [2.291, 7.424, 18.613], [0.643, 5.005, 19.404], [5.588, 6.552, 14.112], [7.829, 6.148, 18.996], [4.822, 3.416, 15.897], [1.926, 2.513, 18.507], [6.917, 8.387, 16.652], [5.917, 1.301, 14.703], [4.622, 3.476, 18.778], [2.763, 6.24, 20.938], [9.978, 2.958, 14.265], [3.113, 6.283, 17.568], [7.431, 8.665, 18.288]]}, "run_times": ["melt and quench of 2 cells with the learned potential PET-MAD, 64 runs (171 atoms): 2,370 to 6,006 s each on 4 vCPUs (AMD EPYC, Intel Xeon).", "r²SCAN relaxation, 128 runs (171 atoms): 114 to 1,258 s each on 16 vCPUs (AMD EPYC, Intel Xeon).", "HSE06 single point, 3 runs (171 atoms): 1,173 to 1,382 s each on 16 vCPUs (Intel Xeon)."]}